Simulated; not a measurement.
{"formula": "Tl2Fe2Cl7", "space_group": "Cm", "property": "refractive index and optical absorption", "method": {"name": "r²SCAN+U+rVV10 by independent particles, moved to HSE06's gap, without excitons, local fields, phonons or spin–orbit coupling", "program": "dft", "known_error": "We have no test on magnets, and in our tests on 54 other crystals with direct gaps over 1.2 eV, it missed the refractive index measured below the gap by 3% on average."}, "notes": ["In a magnet one shift for all transitions is crude, and those within an ion's own shell, which colour many such crystals, are missing. If p, d or f levels of Tl form a band edge, spin–orbit coupling mixes them, which can brighten a weak or forbidden transition, though not one that parity forbids, and can shrink the spread between polarisations.", "The onsets share the error of HSE06's gap. In our tests on 44 magnetic insulators of 3d metals, HSE06 missed the measured gap, mostly an edge of absorption, by 0.7 eV on average, and was usually too wide.", "Coordinates of k are in the reciprocal axes of the conventional cell.", "The remaining notes are on the crystal's structure and ground state.", "In our tests on five chlorides and bromides, the gap in r²SCAN with a U was up to 1.5 eV too narrow.", "r²SCAN+U+rVV10 can choose the wrong magnetic order, or give one to a crystal that really has none.", "With a U, an order of the d orbitals can distort a crystal far more than it really does."], "caution": "The crystal's structure or ground state is in some doubt; see the notes after the results.", "structure": {"cell": {"a": 10.003, "b": 10.396, "c": 6.585, "beta": 106.19}, "sites": [["Tl", "4b", 0, 0.2432, 0], ["Fe", "2a", 0.2489, 0, 0.4477], ["Fe", "2a", 0.6648, 0, 0.5338], ["Cl", "2a", 0.0195, 0, 0.3556], ["Cl", "2a", 0.3352, 0, 0.7958], ["Cl", "2a", 0.6474, 0, 0.1884], ["Cl", "4b", 0.1845, 0.3146, 0.7095], ["Cl", "4b", 0.3207, 0.1721, 0.3094]], "relaxed_in": "r²SCAN+U+rVV10 (U = 2.5 eV on Fe)", "starting_structure": "a calculated one from the Open Quantum Materials Database"}, "values": {"refractive_index_at_long_wavelengths": 1.87, "electronic_permittivity": 3.49, "refractive_index_at_589_nm": 1.94, "refractive_index_at_589_nm_by_polarisation": {"nearly perpendicular to the bc plane": 1.93, "along b": 1.94, "at 6° from c": 1.96}, "birefringence_at_long_wavelengths": 0.018, "birefringence_at_589_nm": 0.026, "abbe_number": null, "onset_of_direct_absorption_at_1_per_μm_eV": 2.9, "onset_above_band_gap_eV": 0.58, "onset_of_direct_absorption_at_10_per_μm_eV": 3.83, "direct_absorption_at_589_nm_per_μm": 0, "efficiency_of_an_ideal_solar_cell_0.5_μm_thick_by_direct_absorption_percent": 4.3}, "ground_state": {"method": "r²SCAN+U+rVV10", "program": "dft", "energy_above_hull_meV_per_atom": 86, "magnetic_order": "ferrimagnetic", "kind_of_order_is_decided_in_this_method": false}, "notes_on_the_results": {"notes": ["Every transition is moved up by 0.68 eV, which makes the least direct gap 2.88 eV, as in HSE06. The band gap in HSE06 is 2.32 eV, and without a phonon or the flip of a spin nothing is absorbed between the two.", "The transition across r²SCAN+U+rVV10's least direct gap, at the zone-boundary point k = (0, 0, 0.5), is weak: its Kane energy 2|p|²/m is 0.12 eV, as a mean over polarisations. The first transition at that point whose mean Kane energy is 1 eV or more lies 2.59 eV higher.", "Some polarisation reaches 1 per μm at 2.88 eV, and at 3.02 eV all of them do, a spread of 0.14 eV. The first polarisation lies at 30° from c and the last at 21° from a, 83° apart.", "Up to 10 eV, the mean ε₂, smoothed by 0.1 eV, has peaks of 0.78 at 3.2 eV, 1.9 at 4.0 eV, 0.94 at 4.8 eV and 5.1 at 7.2 eV.", "The mean index rises by 0.0717 from 656 to 486 nm, for an Abbe number of 13.2, which doesn't count, since with the flip of a spin the crystal could absorb some of that light across its band gap.", "Sunlight (AM1.5G) offers 8.7 mA/cm² above the band gap of 2.32 eV, of which a film 500 nm thick on a mirror, with no reflection at its front, absorbs 2.4 by direct transitions. With only the radiative loss of a perfect absorber with that gap, a film's efficiency would be 4.3%.", "The remaining notes are on the crystal's structure and ground state.", "The crystal's relaxation moved far from the starting structure.", "The crystal's relaxation began in space group C2/m with 11 atoms in the primitive cell, and didn't keep that symmetry.", "Against the structure on which the magnetic orders were first compared, the lowest one's relaxation shifts atoms by up to 0.97 Å."]}, "run_times": {"this_property": ["HSE06 single point with band energies (11 atoms, 24 k-points, bands at 3 k-points, spin-polarised): 58 s on 16 vCPUs (Intel Xeon).", "r²SCAN+U+rVV10 single point with independent-particle optics (11 atoms, 120 k-points, 60-point k-mesh for the optics, 122 bands, k·p interpolation between the k-points, spin-polarised): 46 s on 16 vCPUs (AMD EPYC).", "r²SCAN+U+rVV10 single point with independent-particle optics (11 atoms, 120 k-points, 1 k-point for the optics, 32 empty bands, spin-polarised): 50 s on 16 vCPUs (AMD EPYC).", "Together these used 41 vCPU-minutes."]}}